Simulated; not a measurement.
{"formula": "LaAuSnTe3", "space_group": "P2_1/m", "property": "orbital make-up of the electronic states", "method": {"name": "r²SCAN+rVV10, with Löwdin's projections of the states", "program": "our DFT code", "known_error": "In our tests on 61 crystals, our DFT code and VASP agreed within 0.05 eV on a centre and 1 point on a share nine times in ten, but another choice of orbitals often changes a share by 10 to 60% of itself, and typically moves a centre by 0.1 eV, or by 0.3 for an early metal's d and 0.7 for a metal's p."}, "notes": ["Our DFT code projects the states on free atoms' orbitals, made orthogonal by Löwdin's method, and our own script averages over energy, so counts and shares are approximate.", "A shell's centre is the mean energy of the middle 80% of its filled states, over all its element's atoms, and its marks are the means around their 10% and 90% points. Its count includes its share of the bonds, so a formally empty shell has one too.", "Energies are from the valence-band top, and states are counted down to −12 eV, or −17 for La 5d, Sn 5s, Sn 5p, Te 5s and Te 5p. A shell may have gaps between its marks, so its centre is a mean and needn't be a level. Weight in a distant band can pull a mark far out, and the centre too.", "The shares of the highest filled and the lowest empty state are means over any states that are degenerate with them. Those within 0.3 eV can differ, since a flatter band nearby can outweigh that state.", "The rest of the states lies in shells that aren't named, such as most elements' outer s, or in no orbital, as between the atoms. Most metals' empty p shells aren't projected on, so their neighbours' counts and shares take in part of that weight.", "The d shell of La is wide enough to take in part of the neighbours' states, so its weight in the filled states can be too high.", "The f shell of La is empty in the free atom, so its count is mixed in from other states, and its weight in the filled states depends much on the projection.", "r²SCAN puts the empty f levels of La too low, so their share of the lowest empty states can be too high.", "These states are calculated without spin–orbit coupling, which would split Au 5d, Sn 5p and Te 5p.", "The remaining notes are on the crystal's structure and ground state.", "Without spin–orbit coupling, a narrow gap in r²SCAN+rVV10 of a compound of Sb, Te, Hg or Tl can be too wide as well as too narrow."], "structure": {"cell": {"a": 8.996, "b": 4.339, "c": 9.741, "beta": 100.43}, "sites": [["La", "2e", 0.1671, 0.25, 0.2524], ["Au", "2e", 0.0772, 0.25, 0.5771], ["Sn", "2e", 0.6574, 0.25, 0.1518], ["Te", "2e", 0.0938, 0.25, 0.87], ["Te", "2e", 0.5923, 0.25, 0.8351], ["Te", "2e", 0.7438, 0.25, 0.491]], "relaxed_in": "r²SCAN+rVV10", "starting_structure": "a calculated one from the Alexandria database"}, "values": {"filled_shells": {"La 5d": {"electrons_per_atom": 2.0, "centre_eV": null, "lower_mark_eV": null, "upper_mark_eV": -0.9}, "La 4f": {"electrons_per_atom": 0.2, "centre_eV": -1.71, "lower_mark_eV": -4.9, "upper_mark_eV": -0.5}, "Au 5d": {"electrons_per_atom": 9.7, "centre_eV": -4.38, "lower_mark_eV": -5.6, "upper_mark_eV": -2.3}, "Sn 5s": {"electrons_per_atom": 1.9, "centre_eV": -5.95, "lower_mark_eV": -9.2, "upper_mark_eV": -0.7}, "Sn 5p": {"electrons_per_atom": 1.9, "centre_eV": null, "lower_mark_eV": null, "upper_mark_eV": -1.8}, "Te 5s": {"electrons_per_atom": 1.7, "centre_eV": -11.35, "lower_mark_eV": -11.9, "upper_mark_eV": -8.2}, "Te 5p": {"electrons_per_atom": 4.4, "centre_eV": -2.72, "lower_mark_eV": -5.5, "upper_mark_eV": -0.9}}, "shares_within_0.3_eV_of_the_valence_band_top_percent": {"Te 5p": 56, "Sn 5s": 17, "La 5d": 11, "Au 5d": 5, "La 4f": 3, "Sn 5p": 3, "Te 5s": 1, "the rest": 4}, "shares_within_0.3_eV_of_the_conduction_band_bottom_percent": {"La 5d": 32, "Te 5p": 28, "Te 5s": 5, "La 4f": 4, "Sn 5p": 4, "Au 5d": 2, "Sn 5s": 1, "the rest": 22}, "shares_of_the_highest_filled_state_percent": {"Te 5p": 57, "Sn 5s": 20, "La 5d": 10, "Au 5d": 5, "La 4f": 3, "Te 5s": 1, "Sn 5p": 1, "the rest": 4}, "shares_of_the_lowest_empty_state_percent": {"Te 5p": 32, "La 5d": 23, "Te 5s": 8, "Au 5d": 3, "La 4f": 3, "Sn 5p": 3, "the rest": 28}}, "ground_state": {"method": "r²SCAN+rVV10", "program": "our DFT code", "energy_above_hull_meV_per_atom": 86, "magnetic_order": "none"}, "notes_on_the_results": {"notes": ["Part of La 5d lies far down, among the s bands, which pull its lower mark down to −9.3 eV, and can pull its centre too, which comes out at −3.05 eV, so neither is given as a value.", "Part of Sn 5p lies far down, among the s bands, which pull its lower mark down to −11.0 eV, and can pull its centre too, which comes out at −4.18 eV, so neither is given as a value."]}, "run_times": {"this_property": ["Our DFT code, r²SCAN+rVV10 single point with density of states (12 atoms, 84 k-points, 546-point k-mesh for the density of states): 46 s on 16 vCPUs (AMD EPYC)."]}}